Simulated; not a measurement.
{"formula": "Ba2ZnWO6", "space_group": "Fm-3m", "property": "infrared spectrum", "method": {"name": "r²SCAN, from the harmonic vibrations at Γ and the Born charges", "program": "dft", "known_error": "In our tests of r²SCAN on 200 measured infrared and Raman lines of 41 crystals, half of the frequencies were within 1.6% and nine in ten within 7%, soft ones worst, but no intensity was compared with a measurement."}, "notes": ["By symmetry, the optical modes are A1g + Eg + 2T2g, seen in Raman spectra alone; 4T1u, seen in infrared spectra alone; and T1g + T2u, seen in neither.", "The lines are at their harmonic, transverse frequencies. Stability away from Γ wasn't calculated. Intensities are areas, averaged over directions and for a mole of the formula as it's written. A relative one has the largest as 100, and is null where symmetry forbids the line. Only the main shares of the kinetic energy are given. A line with no motion named may still stretch bonds.", "The values leave out spin–orbit coupling.", "The remaining notes are on the crystal's structure and ground state.", "In a wide-gap oxide of Ti, V, Nb, Ta, Mo or W, the gap in r²SCAN is typically 0 to 15% below the measured edge of absorption, by our tests."], "structure": {"cell": {"a": 8.126}, "sites": [["Ba", "8c", 0.25, 0.25, 0.25], ["Zn", "4a", 0, 0, 0], ["W", "4b", 0.5, 0.5, 0.5], ["O", "24e", 0.2627, 0, 0]], "relaxed_in": "r²SCAN", "starting_structure": "a calculated one from the Materials Project"}, "values": {"infrared_active_lines": 4, "strongest_line_cm-1": 299, "its_intensity_km_per_mol": 3875, "total_intensity_km_per_mol": 10484, "highest_polar_longitudinal_frequency_cm-1": 699, "lines": [{"frequency_cm-1": 120, "symmetry": "T2g", "relative_intensity": null, "raman_active": true, "kinetic_energy": "Ba 100%"}, {"frequency_cm-1": 131, "symmetry": "T1g", "relative_intensity": null, "raman_active": false, "kinetic_energy": "O 100%"}, {"frequency_cm-1": 132, "symmetry": "T1u", "relative_intensity": 15, "raman_active": false, "kinetic_energy": "Ba 56%, W 23%"}, {"frequency_cm-1": 149, "symmetry": "T1u", "relative_intensity": 76, "raman_active": false, "kinetic_energy": "Zn 75%, O 22%"}, {"frequency_cm-1": 258, "symmetry": "T2u", "relative_intensity": null, "raman_active": false, "kinetic_energy": "O 100%"}, {"frequency_cm-1": 299, "symmetry": "T1u", "relative_intensity": 100, "raman_active": false, "kinetic_energy": "O 53%, W 41%"}, {"frequency_cm-1": 431, "symmetry": "T2g", "relative_intensity": null, "raman_active": true, "kinetic_energy": "O 100%"}, {"frequency_cm-1": 532, "symmetry": "Eg", "relative_intensity": null, "raman_active": true, "kinetic_energy": "O 100%", "motion": "stretches W–O"}, {"frequency_cm-1": 572, "symmetry": "T1u", "relative_intensity": 80, "raman_active": false, "kinetic_energy": "O 97%", "motion": "stretches W–O"}, {"frequency_cm-1": 813, "symmetry": "A1g", "relative_intensity": null, "raman_active": true, "kinetic_energy": "O 100%", "motion": "stretches W–O"}]}, "measured": ["The measured highest zone-centre phonon that isn't an LO mode is 822 cm⁻¹ (quoted by Andrews et al., Dalton Transactions, 2015).", "A measured frequency includes anharmonicity, which a harmonic one leaves out, and a mode that the measurement doesn't see can lie higher."], "ground_state": {"method": "r²SCAN", "program": "dft", "energy_above_hull_meV_per_atom": 0, "magnetic_order": "none"}, "notes_on_the_results": {"notes": ["The Born charges, as means over directions and each element's atoms, are 2.80 for Ba, 3.20 for Zn, 7.06 for W and −2.65 for O. A flat surface's strongest phonon polariton, at which the permittivity is −1, lies at 670 cm⁻¹."]}, "run_times": {"this_property": ["r²SCAN DFPT Γ-point phonons, permittivity and Born charges with their ground state (10 atoms, 4×4×4 k-mesh, 4×4×4 k-mesh for the density and further k-points of its own for the field's response): 31 s on 4 vCPUs (AMD EPYC)."]}}